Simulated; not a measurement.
{"formula": "Ba2TiO4", "space_group": "P2_1/c", "property": "thermal expansion", "method": {"name": "the quasi-harmonic approximation to first order (Grüneisen's relation), by finite displacements in r²SCAN", "program": "The DFT code for the forces and stresses, with our own scripts for the phonons and their sums", "known_error": "In our test of r²SCAN on 31 insulators without moments, mostly simple and all bonded in three dimensions, the mean coefficient near 300 K was typically 9% from the measured one, and nine in ten were within 20%, while the seven whose axes were compared, all uniaxial, were typically 1 × 10⁻⁶/K off along an axis and 4 at worst, which a crystal that expands more may exceed."}, "notes": ["The phonons are frozen waves at 2 special wavevectors, in supercells of up to 56 atoms, with the crystal pulled and pushed by up to 0.8%.", "The modes and the stiffness are kept as at 0 K, so above 300 K a real crystal's coefficient usually rises further than these do.", "The full quasi-harmonic approximation, which lets the crystal soften as it swells, tends to overshoot in insulators. Here the full approximation takes each frequency as a straight line in the strain. In our test on seven cubic crystals, a fifth to a third of its rise over the first-order value came from that simplification.", "The listed modes are at the volume of 0 K, and their Grüneisen parameters are for pressure from all sides. A single mode's is less sure than a group's, above all at a low frequency.", "Left out are defects, melting and other changes of phase, and any anharmonicity beyond the modes' shift with strain.", "A mean coefficient is over the directions, and at one temperature unless a range is named. The bulk moduli are Reuss's bound. Those at 0 and 300 K are the static lattice's at those temperatures' volumes, so they have only the softening that comes from swelling. The modes are grouped by frequency, and their Grüneisen parameters are weighted by heat capacity. Those, the thermal pressures and any compliances are at the volume of 0 K with zero-point motion, and the mean coefficient is the thermal pressure over three times the modulus there.", "Wavevectors q are in the reciprocal axes of the conventional cell.", "The remaining notes are on the crystal's structure and ground state.", "In a wide-gap oxide of Ti, V, Nb, Ta, Mo or W, the gap in r²SCAN is typically 0 to 15% below the measured edge of absorption, by our tests."], "values": {"mean_linear_expansion_at_300_K_1e-6_per_K": 11.4, "expansion_by_axis_at_300_K_1e-6_per_K": {"a": 3.8, "b": 11.8, "c": 26}, "principal_expansions_at_300_K_1e-6_per_K": [-3.5, 11.8, 26], "mean_linear_expansion_by_temperature_1e-6_per_K": {"100 K": 8.2, "200 K": 10.5, "300 K": 11.4, "400 K": 11.9, "500 K": 12.1, "700 K": 12.4, "1000 K": null, "1300 K": null}, "mean_linear_expansion_from_300_to_1000_K_1e-6_per_K": null, "fully_quasi_harmonic_expansion_at_300_K_1e-6_per_K": 12.5, "mean_gruneisen_parameter_at_300_K": 1.22, "mean_frequency_by_third_of_the_modes_cm-1": {"lowest": 91, "middle": 208, "highest": 558}, "gruneisen_parameter_by_third_of_the_modes": {"lowest": 1.7, "middle": 1.2, "highest": 0.4}, "part_of_mean_expansion_by_third_of_the_modes_1e-6_per_K": {"lowest": 6.3, "middle": 4.1, "highest": 1.0}, "thermal_pressure_at_300_K_MPa_per_K": 2.3, "zero_point_swelling_percent_of_volume": 0.55, "volume_at_300_K_Å3_per_atom": 18.0, "density_at_300_K_g_per_cm3": 5.09, "static_bulk_modulus_GPa": 69, "bulk_modulus_at_0_K_GPa": 68, "bulk_modulus_at_300_K_GPa": 66, "heat_capacity_at_constant_pressure_at_300_K_J_per_K_mol_atoms": 20.8, "specific_heat_at_300_K_J_per_g_K": 0.377, "calculated_wavevectors": [{"at": "q = (0, 1/2, 0)", "percent_of_zone": 50.0, "modes_as_cm-1_and_gruneisen_parameter": [[46, 1.0], [46, 1.0], [51, 1.4], [51, 1.4], [53, 0.6], [53, 0.6], [73, 2.0], [73, 2.0], [81, 1.7], [81, 1.7], [82, 2.2], [82, 2.2], [89, 2.0], [89, 2.0], [93, 2.5], [93, 2.5], [97, 2.2], [97, 2.2], [104, 1.9], [104, 1.9], [110, 2.2], [110, 2.2], [123, 1.2], [123, 1.2], [128, 2.0], [128, 2.0], [131, 1.6], [131, 1.6], [141, 1.8], [141, 1.8], [148, 2.1], [148, 2.1], [155, 1.9], [155, 1.9], [157, 1.8], [157, 1.8], [160, 1.7], [160, 1.7], [170, 1.52], [170, 1.52], [179, 1.31], [179, 1.31], [193, 0.88], [193, 0.88], [209, 0.7], [209, 0.7], [210, 1.08], [210, 1.08], [281, 0.25], [281, 0.25], [289, 0.31], [289, 0.31], [297, 0.3], [297, 0.3], [316, 0.29], [316, 0.29], [323, 0.28], [323, 0.28], [331, 0.25], [331, 0.25], [331, 0.29], [331, 0.29], [342, 0.29], [342, 0.29], [352, 0.35], [352, 0.35], [360, 0.3], [360, 0.3], [665, 0.66], [665, 0.66], [676, 0.82], [676, 0.82], [679, 0.85], [679, 0.85], [699, 0.64], [699, 0.64], [735, 0.69], [735, 0.69], [748, 0.75], [748, 0.75], [764, 0.43], [764, 0.43], [804, 0.43], [804, 0.43]]}, {"at": "q = (1/2, 1/2, 1/2)", "percent_of_zone": 50.0, "modes_as_cm-1_and_gruneisen_parameter": [[55, 1.1], [55, 1.1], [59, 1.3], [59, 1.3], [59, 1.8], [59, 1.8], [63, 1.2], [63, 1.2], [69, 0.0], [69, 0.0], [82, 2.0], [82, 2.0], [88, 1.9], [88, 1.9], [90, 2.3], [90, 2.3], [104, 1.8], [104, 1.8], [105, 1.9], [105, 1.9], [118, 2.0], [118, 2.0], [118, 1.8], [118, 1.8], [135, 1.6], [135, 1.6], [135, 2.4], [135, 2.4], [142, 2.1], [142, 2.1], [144, 2.1], [144, 2.1], [159, 2.2], [159, 2.2], [167, 1.7], [167, 1.7], [173, 1.29], [173, 1.29], [176, 1.36], [176, 1.36], [183, 1.13], [183, 1.13], [188, 1.12], [188, 1.12], [192, 1.2], [192, 1.2], [207, 1.05], [207, 1.05], [279, 0.25], [279, 0.25], [289, 0.54], [289, 0.54], [301, 0.23], [301, 0.23], [312, 0.16], [312, 0.16], [323, 0.08], [323, 0.08], [324, 0.28], [324, 0.28], [331, 0.39], [331, 0.39], [337, 0.36], [337, 0.36], [363, 0.32], [363, 0.32], [369, 0.31], [369, 0.31], [669, 0.65], [669, 0.65], [674, 0.71], [674, 0.71], [702, 0.64], [702, 0.64], [705, 0.86], [705, 0.86], [735, 0.67], [735, 0.67], [741, 0.81], [741, 0.81], [774, 0.46], [774, 0.46], [779, 0.41], [779, 0.41]]}]}, "measured": ["Measured: density 5.3 g/cm³ (pycnometric).", "Measured: heat capacity 36.48 cal/(mol K) (298 K).", "Measured: heat capacity 145.59 J/(mol K) (298 K).", "Measured: volume 17.65 Å³/atom (diffraction).", "Measured: volume 17.61 Å³/atom (diffraction)."], "structure": {"cell": {"a": 6.148, "b": 7.682, "c": 11.873, "beta": 117.45}, "sites": [["Ba", "4e", 0.0251, -0.0011, 0.3007], ["Ba", "4e", 0.3069, 0.1594, 0.0743], ["Ti", "4e", 0.3434, 0.72, 0.0828], ["O", "4e", 0.1424, 0.6755, 0.6375], ["O", "4e", 0.2591, 0.6813, 0.4281], ["O", "4e", 0.2791, 0.0091, 0.5655], ["O", "4e", 0.3336, 0.2397, 0.8116]], "relaxed_in": "r²SCAN", "starting_structure": "a measured one from the Crystallography Open Database"}, "ground_state": {"method": "r²SCAN", "program": "dft", "energy_above_hull_meV_per_atom": 0, "magnetic_order": "none"}, "notes_on_the_results": {"notes": ["As a check, a set that samples the zone more coarsely (one special wavevector, in a supercell of 56 atoms) gives a mean coefficient of 11.4 × 10⁻⁶/K and a mean Grüneisen parameter of 1.22, both at 300 K. In one direction the two sets' coefficients differ by up to 0.6 × 10⁻⁶/K. Both sets were chosen by the learned potentials PET-OMAD and PET-MAD, which give 15.2 and 12.0 × 10⁻⁶/K for the mean coefficient at 300 K, on structures that the potentials relaxed and DFT didn't.", "By 1000 K its length in one direction has changed by over 1.7%, beyond which this first-order theory isn't trusted. At face value, and if the crystal stays solid, its mean coefficients in 10⁻⁶/K are 12.6 at 1000 K, 12.6 at 1300 K and an average of 12.2 from 300 to 1000 K, none of which is counted as a result.", "In the coarser set of wavevectors, the Grüneisen parameters of the groups of modes differ by up to 0.02, and their mean frequencies by up to 1%.", "Modes with a negative Grüneisen parameter cancel under 1% of what the rest adds to the mean coefficient. In the coarser set that share is 0%.", "In so low a symmetry the expansion's principal directions needn't be the cell's axes. That of the lowest coefficient lies at 30° to a, 90° to b and 88° to c, and that of the highest at 60° to a, 90° to b and 2° to c. At the rate that holds at 300 K, β changes by +0.80° for each 1000 K.", "In DFT the crystal has no imaginary mode at the wavevectors that were calculated for these numbers, near the volume that zero-point motion gives it. It is stable throughout the zone in the learned potentials PET-OMAD, PET-MAD and PET-OMat, on structures that the potentials relaxed and DFT didn't.", "A separate calculation of its harmonic spectrum, by frozen waves, found no imaginary mode at its own wavevectors."]}, "run_times": {"this_property": ["The learned potential PET-OMAD, relaxation, and quasi-harmonic phonons in supercells (28-atom unit cell): 3.2 min on 16 vCPUs (AMD EPYC).", "The learned potential PET-MAD, relaxation, and quasi-harmonic phonons in supercells (28-atom unit cell): 5.5 min on 16 vCPUs (AMD EPYC).", "The learned potential PET-OMat, relaxation, and quasi-harmonic phonons in supercells (28-atom unit cell): 3.9 min on 16 vCPUs (Intel Xeon).", "r²SCAN single point, 578 runs: from 9 s (28 atoms, 48 k-points) to 33 s (56 atoms, 12 k-points) on 16 vCPUs, summing to 3.6 h.", "Together these used 62 vCPU-hours."]}}